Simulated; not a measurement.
{"formula": "CsNaSnF6", "space_group": "Pbcn", "property": "band gap", "method": {"name": "HSE06, without phonons or spin–orbit coupling, but for the values that name the coupling", "program": "dft"}, "notes": ["The change that spin–orbit coupling makes to the gap is from HSE06 made self-consistent with it."], "values": {"band_gap_eV": 7.84, "gap_type": "direct", "valence_top_at": "Γ", "conduction_bottom_at": "Γ", "least_direct_gap_eV": 7.84, "band_gap_with_spin_orbit_eV": 7.84, "least_direct_gap_with_spin_orbit_eV": 7.84}, "structure": {"cell": {"a": 8.306, "b": 13.383, "c": 11.128}, "sites": [["Cs", "4c", 0, 0.0679, 0.25], ["Cs", "4c", 0, 0.6136, 0.25], ["Na", "8d", 0.2482, 0.358, 0.0733], ["Sn", "8d", 0.2492, 0.3604, 0.4261], ["F", "8d", 0.0193, 0.3787, 0.4625], ["F", "8d", 0.0199, 0.1562, 0.8899], ["F", "8d", 0.2038, 0.0028, 0.9825], ["F", "8d", 0.2159, 0.2191, 0.3803], ["F", "8d", 0.2145, 0.414, 0.2625], ["F", "8d", 0.2205, 0.1888, 0.0931]], "relaxed_in": "r²SCAN", "starting_structure": "a measured one from the Crystallography Open Database"}, "ground_state": {"method": "r²SCAN", "program": "dft", "energy_above_hull_meV_per_atom": 0, "band_gap_eV": 6.42, "band_gap_with_spin_orbit_eV": 6.42, "magnetic_order": "none"}, "notes_on_the_results": {"on_the_method": {"known_error": "In our tests on 19 halides to which it gave over 6 eV, HSE06 was 2 eV narrower than the measured gap on average."}}, "run_times": {"this_property": ["HSE06 single point with band energies (72 atoms, 4 k-points, bands at 6 k-points): 85 s on 32 vCPUs (Intel Xeon).", "HSE06 single point (72 atoms, 4 k-points): 42 s on 32 vCPUs (Intel Xeon).", "HSE06+SOC single point (72 atoms, 4 k-points): 9.3 min on 32 vCPUs (AMD EPYC).", "Together these used 6.1 vCPU-hours."]}}